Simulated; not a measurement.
{"formula": "CaICl2", "space_group": "P-1", "property": "effective masses", "method": {"name": "r²SCAN+rVV10 without spin–orbit coupling or phonons, as the bare bands' conductivity masses, averaged over each edge's carriers at 300 K", "program": "The DFT code and BoltzTraP2 26.3.1", "known_error": "We have no test on bands as narrow as its holes', whose masses depend strongly on the functional, and whose real carriers often hop as small polarons, while in our tests the electrons' masses of 12 semiconductors were 8% off HSE06's."}, "notes": ["A carrier's mass is the harmonic mean over directions.", "The distance to the next band is the least at one k-point, among the states within 0.1 eV of the edge.", "Spin–orbit coupling on its heavy atoms can change the masses markedly.", "Values are capped at 50 mₑ. A heavier mass is only rough, and the interpolation's noise can make it far too light.", "Coordinates of k are in the reciprocal axes of the conventional cell.", "The remaining notes are on the crystal's structure and ground state.", "The gap of a halide in r²SCAN+rVV10 is typically 25 to 35% too narrow, by our tests.", "With spin–orbit coupling a gap in r²SCAN+rVV10 is usually too narrow, so it needn't be nearer the real one than the gap without."], "caution": "The crystal's structure or ground state is in some doubt; see the notes after the results.", "values": {"electron_mass_mₑ": 1.1, "electron_masses_by_direction_mₑ": {"at 5° from b": 0.41, "at 6° from a": 5.8, "at 2° from the normal to the ab plane": 19}, "electron_mass_within_layers_mₑ": 0.77, "electron_density_of_states_mass_mₑ": 2.6, "effective_density_of_conduction_states_at_300_K_per_cm3": 1e+20, "conduction_bottom_at": "zone-boundary point k = (0, 0.5, 0)", "distance_to_the_next_conduction_band_eV": 2.84, "hole_mass_mₑ": 3.5, "hole_masses_by_direction_mₑ": {"at 2° from a": 1.4, "at 3° from b": 8.2, "normal to the ab plane": "over 50"}, "hole_mass_within_layers_mₑ": 2.3, "hole_density_of_states_mass_mₑ": 5.0, "effective_density_of_valence_states_at_300_K_per_cm3": 2.8e+20, "valence_top_at": "zone-boundary point k = (0, 0.5, 0.5)", "distance_to_the_next_valence_band_eV": 0.41}, "structure": {"cell": {"a": 4.137, "b": 6.96, "c": 9.639, "alpha": 82.93, "beta": 84.15, "gamma": 90.2}, "sites": [["Ca", "2i", 0.2494, 0.2515, -0.0068], ["I", "2i", 0.1052, 0.824, 0.4776], ["Cl", "2i", 0.2163, 0.5526, 0.151], ["Cl", "2i", 0.2875, 0.9317, 0.8571]], "relaxed_in": "r²SCAN+rVV10", "starting_structure": "a calculated one from the Alexandria database"}, "ground_state": {"method": "r²SCAN+rVV10", "program": "dft", "energy_above_hull_meV_per_atom": 85, "magnetic_order": "none"}, "notes_on_the_results": {"notes": ["The valence band comes within 0.02 eV of its top at the zone-boundary point k = (0, 0.5, 0) too.", "Holes, whose edge lies at the zone-boundary point k = (0, 0.5, 0.5): 1.36 mₑ at 2° from a, 8.19 at 3° from b and 440 normal to the ab plane, with a harmonic mean of 3.50. Within the layers the mass runs from 1.36 mₑ at 2° from a to 8.19 at 3° from b, with a harmonic mean of 2.34. Their band comes within 0.02 eV of that edge at the zone-boundary point k = (0, 0.5, 0), where the gap counts as direct. Their density-of-states mass, with all bands and valleys, is 5.03 mₑ. At the edge's own wavevector, the next band lies 0.53 eV lower. Among the states within 0.1 eV of the edge, that vertical distance falls to about 0.41 eV.", "The remaining notes are on the crystal's structure and ground state.", "Started from a learned potential's guess instead, DFT relaxes the crystal into another form, with space group P-1 and 32.74 Å³ per atom, which is 6 meV per atom lower, and which the energy above the hull doesn't count."]}, "run_times": {"this_property": ["r²SCAN+rVV10 single point with band energies, 5 runs (8 atoms, 36 k-points): from 5 s (bands at 101 k-points) to 19 s (bands at 320 k-points) on 16 vCPUs, summing to 62 s.", "BoltzTraP2, band interpolation and Boltzmann transport (8 atoms, 3 bands, 614 irreducible k-points): 8 s on 4 vCPUs (AMD EPYC).", "Together these used 17 vCPU-minutes."]}}